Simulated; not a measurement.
{"formula": "PuRuB2", "space_group": "Pnma", "property": "plasma frequency and Fermi velocity", "method": {"name": "r²SCAN", "program": "The DFT code and BoltzTraP2 26.3.1", "known_error": "In our tests on 28 metals, its plasma frequencies missed the measured ones by 13% in the median and were mostly too high, most of all in the magnets Fe and FeSn, at 1.7 and 2.6 times the measured."}, "notes": ["BoltzTraP2 interpolated the bands from 180 irreducible k-points. The sums over the Fermi surface are at 300 K, without spin–orbit coupling. The plasma frequency is Drude's, unscreened. All electrons are taken to have one mean free path λ, which isn't calculated. Correlations that make electrons heavier are left out.", "In reality an actinide's 5f bands are much changed by spin–orbit coupling and by correlation, which are left out, so these figures are only a rough guide wherever those bands reach the Fermi level.", "These are the figures of the magnetic order that is given, and can change much with that order.", "The remaining notes are on the crystal's structure and ground state.", "A partly filled 5f shell has several states in r²SCAN, and a calculation can end in one that is up to 0.1 eV per atom above the lowest, with another gap and another ranking of the magnetic orders. In our tests, r²SCAN's volumes for metals with moments on plutonium ran from 6% too small to 10% too large.", "The ground state's moments on plutonium are the spins alone, without the orbital moments that spin–orbit coupling brings. The real moments on plutonium, and their order, may be quite different, and in many such metals they vanish.", "DFT can miss strong correlation in the 5f bands of plutonium, so the real states at the Fermi level may be quite different.", "r²SCAN can give a metal moments that are too large, or that the real one lacks, and can choose the wrong order."], "structure": {"cell": {"a": 5.786, "b": 5.368, "c": 6.436}, "sites": [["Pu", "4c", 0.0021, 0.25, 0.1567], ["Ru", "4c", 0.3075, 0.25, 0.815], ["B", "8d", 0.1263, 0.0885, 0.5365]], "relaxed_in": "r²SCAN", "starting_structure": "a calculated one from the Materials Project"}, "values": {"plasma_frequency_eV": 2.13, "rms_fermi_velocity_1e5_m_per_s": 2.12, "resistivity_times_mean_free_path_1e-16_ohm_m2": 28.0, "lowest_plasma_frequency_eV": 1.54, "highest_plasma_frequency_eV": 2.72, "resistivity_times_mean_free_path_along_best_axis_1e-16_ohm_m2": 18.7, "resistivity_times_mean_free_path_along_worst_axis_1e-16_ohm_m2": 58.9, "spin_polarisation_of_current_percent": -23}, "ground_state": {"method": "r²SCAN", "program": "dft", "energy_above_hull_meV_per_atom": 0, "magnetic_order": "ferromagnetic"}, "notes_on_the_results": {"notes": ["The plasma frequency is 2.72 eV along a, 1.97 along c and 1.54 along b, with a root mean square of 2.13.", "The resistivity times λ is 18.7 × 10⁻¹⁶ Ω m² along a, 27.3 along c and 58.9 along b, with a harmonic mean of 28.0.", "The mean plasma frequency is 1.32 eV for the majority spin and 1.67 eV for the minority spin, which add in squares. In these sums the two spins have 0.40 and 0.09 states per eV and atom, with root-mean-square velocities of 1.45 and 3.95 × 10⁵ m/s. With one relaxation time, the current's spin polarisation is 23%, in favour of the minority spin."]}, "run_times": {"this_property": ["r²SCAN single point with band energies, 3 runs (16 atoms, 512 k-points, spin-polarised): from 1.8 min (bands at 75 k-points) to 2.3 min (bands at 180 k-points) on 16 vCPUs (AMD EPYC), summing to 6.0 min.", "BoltzTraP2, band interpolation and Boltzmann transport, 2 runs (16 atoms, 18 bands): 10 s (75 irreducible k-points) and 10 s (180 irreducible k-points) on 4 vCPUs (AMD EPYC).", "Together these used 97 vCPU-minutes."]}}